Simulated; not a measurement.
{"formula": "V6GaSi", "space_group": "Pm-3", "property": "electric field gradients and quadrupole couplings", "method": {"name": "r²SCAN", "program": "dft", "known_error": "In our tests on 74 crystals, none a known magnet or with a U, 83 quadrupole couplings lay typically 10% from the measured ones, but small ones can be far off, and in four salts with nearly degenerate d orbitals Fe's Mössbauer splittings were mostly 1.6 to 3 times too large."}, "notes": ["The gradients are for atoms at rest. Vzz is the tensor's principal value of largest size. A coupling is the size of eQVzz/h, for the isotope's tabulated quadrupole moment Q (Stone, IAEA, INDC(NDS)-0833, 2021).", "The gradients are those of the magnetic state, whose order, uneven filling of the orbitals or slight distortion can give a site a gradient or an asymmetry that the structure's symmetry forbids. Where it makes a site's atoms differ, the largest is given. An NQR line leaves out the hyperfine field of that order, which would split it."], "caution": "The crystal's structure or ground state is in some doubt; see the notes after the results.", "structure": {"cell": {"a": 4.716}, "sites": [["V", "6f", 0.2567, 0, 0.5], ["Ga", "1a", 0, 0, 0], ["Si", "1b", 0.5, 0.5, 0.5]], "relaxed_in": "r²SCAN", "starting_structure": "a calculated one from the Materials Project"}, "values": {"sites": {"V": {"Vzz_1e21_V_per_m2": 3.17, "asymmetry": 0.25, "Vzz_axis": "along ⟨100⟩ (towards a neighbouring V)", "isotope": "51V", "quadrupole_coupling_size_MHz": 3.98, "highest_NQR_line_MHz": 0.849}, "Ga": {"Vzz_1e21_V_per_m2": 0.0}, "Si": {"Vzz_1e21_V_per_m2": 0.0}}}, "ground_state": {"method": "r²SCAN", "program": "dft", "energy_above_hull_meV_per_atom": 27, "magnetic_order": "ferromagnetic"}, "notes_on_the_results": {"notes": ["By Löwdin's projections, V's d orbitals hold 4.04 electrons, and dxy + dx²−y² − (dxz + dyz)/2 − dz² is −0.14, with z along the axis of Vzz. These counts move charge from anions to cations, so they compare only between sites with like neighbours, and to about 0.03 electron. A positive imbalance makes Vzz more positive, but uneven p orbitals, which aren't counted, often outweigh it.", "The remaining notes are on the crystal's structure and ground state.", "DFT often gives a metal weak moments that the real one lacks, so this one's may not be real."]}, "run_times": {"this_property": ["r²SCAN single point with electric field gradients, 2 runs (8 atoms, spin-polarised): 19 s (2,000 k-points) and 29 s (3,456 k-points) on 16 vCPUs (AMD EPYC).", "r²SCAN single point (8 atoms, 864 k-points, spin-polarised): 45 s on 4 vCPUs (AMD EPYC).", "Together these used 16 vCPU-minutes."]}}